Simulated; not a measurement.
{"material": "amorphous Al₀.₉Ga₀.₁O₁.₅ on InGaP₂", "family": "amorphous insulators on silicon, germanium and other cubic channels", "design": {"channel": "InGaP2", "host": "Al", "guest": "Ga", "share": 0.1, "nitrogen": 0}, "what": "one cell of amorphous Al₀.₉Ga₀.₁O₁.₅", "formula": "Al45Ga5O75", "method": "Quenched from the melt with the learned potential PET-MAD, which also gave the vibrations, and relaxed with its cell in r²SCAN (our DFT code). The gap with vibrations is from one snapshot, so its difference from the gap at rest is noisy. A gap is at Γ. It passes over one filled level for every 20 anions, and up to as many empty ones that are spread over fewer than ten atoms. Our DFT code is version 0.2.0, and VASP is version 6.6.1, in our patched build r10. PET-MAD gives forces in two ways, as the gradient of its energy and by a quicker direct prediction, which needn't agree with it. This cell was quenched with the gradient, and the glasses in the method's own check against measurements with the direct forces. The optical permittivity is from r²SCAN in VASP.", "check_against_measurements": {"summary": "This method failed its check, against internal photoemission from one group on 12 channels and photoemission from seven groups on silicon. Between channels, a change in the insulator's conduction edge over the channel's valence edge was 0.68 eV off (root mean square), where 0.5 was allowed and predicting no change gives 0.70. A change of insulator was 0.69 eV off for electrons, against 0.64, and 0.87 for holes, against 0.92. Without silica, both were about twice as far off as predicting no change. Against internal photoemission, the conduction edges of insulators other than silica lay 0.5 eV too low on silicon, on average, and 0.5 eV too high on germanium. Barriers for holes were 0.7 eV too high on average, and Al₂O₃'s and HfO₂'s on silicon 0.9 to 2.3 eV too high. Nine of the alloy channels weren't compared, SiGe among them. The channel's gap, which the barrier for electrons subtracts, is unchecked, as are the density, the permittivity and the bonds.", "properties": {}}, "caveats": ["By our own rule, a cell is partly crystallised if its cations' strongest Bragg peak is over half a perfect crystal's. Glassy ones have 0.15 to 0.4 of it, and some lie between.", "The hybrid's gaps of these glasses can miss those of real films by about 2 eV either way. Silica's is 9.9 eV against a measured 8.9 (Afanas'ev and Stesmans, 2000)."], "quench_ps": 13.8, "partly_crystallised": false, "density_g_cm3": 3.043, "optical_permittivity_zz": 2.672, "gap_ev": {"r2scan": 3.772, "hse06": 4.878, "dielectric_dependent_pbe0": 6.87, "dielectric_dependent_pbe0_with_vibrations": 6.43}, "cations": {"Al": {"anions_around": 4.356, "median_bond_angstrom": 1.798}, "Ga": {"anions_around": 4.0, "median_bond_angstrom": 1.86}}, "largest_force_left_ev_angstrom": 0.023, "structure_from_learned_potential": {"lattice_angstrom": [[11.439, 0.0, 0.0], [0.0, 11.439, 0.0], [0.0, 0.0, 11.439]], "sites_fractional": [["Ga", 0.093, 0.3178, 0.0651], ["O", 0.313, 0.387, 0.319], ["O", 0.1855, 0.3555, 0.9329], ["O", 0.1515, 0.1775, 0.1102], ["O", 0.2213, 0.7816, 0.4012], ["O", 0.3377, 0.9866, 0.5257], ["O", 0.7918, 0.8401, 0.6138], ["Al", 0.2699, 0.7302, 0.7396], ["O", 0.4096, 0.4442, 0.8901], ["O", 0.7109, 0.4303, 0.5795], ["O", 0.3085, 0.1172, 0.2815], ["O", 0.2734, 0.5601, 0.0379], ["O", 0.0946, 0.4512, 0.6164], ["O", 0.5559, 0.6707, 0.2701], ["Al", 0.6423, 0.144, 0.4474], ["O", 0.6243, 0.7849, 0.7991], ["Al", 0.459, 0.2653, 0.0803], ["Al", 0.8382, 0.0718, 0.8882], ["Ga", 0.4925, 0.4858, 0.0246], ["Al", 0.9633, 0.5086, 0.5768], ["O", 0.0168, 0.5497, 0.9497], ["Al", 0.8491, 0.6919, 0.3077], ["Al", 0.2851, 0.2454, 0.3631], ["Al", 0.4341, 0.0544, 0.0007], ["Al", 0.7637, 0.4063, 0.4338], ["Ga", 0.2689, 0.719, 0.041], ["Al", 0.9265, 0.6126, 0.8468], ["O", 0.9339, 0.3483, 0.0619], ["O", 0.3472, 0.2334, 0.505], ["Al", 0.6459, 0.6479, 0.873], ["Al", 0.9707, 0.5032, 0.0888], ["Al", 0.8262, 0.1214, 0.3274], ["O", 0.8052, 0.9239, 0.94], ["O", 0.9111, 0.2293, 0.2483], ["Al", 0.362, 0.9384, 0.6672], ["Ga", 0.9889, 0.2737, 0.3881], ["Al", 0.4403, 0.106, 0.5356], ["O", 0.1724, 0.763, 0.1612], ["O", 0.3172, 0.2924, 0.741], ["O", 0.7093, 0.0468, 0.7846], ["Al", 0.2348, 0.9161, 0.8984], ["O", 0.8727, 0.6033, 0.1619], ["Al", 0.2009, 0.5523, 0.6247], ["O", 0.7931, 0.6467, 0.9237], ["Al", 0.8663, 0.1951, 0.0979], ["O", 0.8452, 0.826, 0.2031], ["Al", 0.0944, 0.0558, 0.0247], ["O", 0.729, 0.2565, 0.3888], ["O", 0.3028, 0.9831, 0.0121], ["O", 0.0005, 0.7423, 0.3232], ["Al", 0.8206, 0.7229, 0.0664], ["Al", 0.3416, 0.3519, 0.5991], ["O", 0.0715, 0.9818, 0.1674], ["Al", 0.2686, 0.4809, 0.186], ["Al", 0.0236, 0.8262, 0.1758], ["O", 0.7558, 0.1753, 0.9826], ["O", 0.5768, 0.9063, 0.5626], ["O", 0.1359, 0.005, 0.3831], ["O", 0.1132, 0.4503, 0.1617], ["Al", 0.0406, 0.029, 0.501], ["O", 0.9614, 0.78, 0.0299], ["O", 0.6777, 0.7965, 0.0719], ["Al", 0.7255, 0.9243, 0.1666], ["Al", 0.2654, 0.9294, 0.4069], ["O", 0.3134, 0.5984, 0.2848], ["O", 0.1057, 0.1109, 0.6091], ["O", 0.8863, 0.5352, 0.7127], ["O", 0.5073, 0.1003, 0.3896], ["Al", 0.3801, 0.5067, 0.3924], ["Al", 0.5856, 0.1164, 0.7298], ["O", 0.7875, 0.0662, 0.1859], ["O", 0.3959, 0.7591, 0.1271], ["O", 0.7358, 0.0243, 0.4175], ["O", 0.0227, 0.8783, 0.5436], ["O", 0.5582, 0.6209, 0.9959], ["Al", 0.9278, 0.7856, 0.6315], ["O", 0.5727, 0.246, 0.815], ["O", 0.2673, 0.7663, 0.8909], ["Al", 0.6802, 0.2892, 0.9212], ["O", 0.2557, 0.5714, 0.7703], ["Al", 0.4606, 0.3452, 0.7887], ["O", 0.5857, 0.3452, 0.0311], ["O", 0.9624, 0.7544, 0.7834], ["Al", 0.6637, 0.9185, 0.8714], ["O", 0.2284, 0.9263, 0.744], ["O", 0.0914, 0.9239, 0.9398], ["O", 0.3947, 0.3985, 0.124], ["Al", 0.9529, 0.8671, 0.8969], ["O", 0.9194, 0.3991, 0.4649], ["Al", 0.7548, 0.457, 0.7274], ["O", 0.5841, 0.1685, 0.5838], ["O", 0.163, 0.1195, 0.8739], ["Al", 0.1512, 0.0941, 0.2517], ["O", 0.5273, 0.5031, 0.4365], ["O", 0.6292, 0.545, 0.7562], ["Al", 0.4566, 0.0256, 0.2606], ["O", 0.4784, 0.404, 0.6493], ["O", 0.1333, 0.2334, 0.3438], ["O", 0.5749, 0.9233, 0.2124], ["O", 0.9543, 0.1142, 0.9958], ["O", 0.3628, 0.9024, 0.294], ["O", 0.4071, 0.7916, 0.6895], ["O", 0.9362, 0.1251, 0.4404], ["O", 0.3057, 0.4874, 0.5313], ["Al", 0.6288, 0.6397, 0.398], ["Al", 0.0807, 0.7523, 0.4614], ["O", 0.5383, 0.9811, 0.9257], ["Al", 0.3003, 0.7572, 0.2612], ["Al", 0.2591, 0.2345, 0.8723], ["O", 0.7763, 0.3681, 0.842], ["Al", 0.7142, 0.8859, 0.4918], ["O", 0.4826, 0.1237, 0.1345], ["O", 0.9459, 0.9993, 0.7909], ["O", 0.9712, 0.6592, 0.5367], ["Al", 0.5642, 0.7838, 0.6517], ["O", 0.7346, 0.7651, 0.3941], ["O", 0.1839, 0.7034, 0.6115], ["Ga", 0.0911, 0.0486, 0.7477], ["Al", 0.574, 0.5117, 0.5933], ["Al", 0.2579, 0.49, 0.9018], ["O", 0.7601, 0.5496, 0.3721], ["O", 0.5891, 0.6634, 0.559], ["Al", 0.5464, 0.769, 0.1573], ["O", 0.3871, 0.2029, 0.9541], ["O", 0.441, 0.0637, 0.7014]]}, "structure_after_r2scan": {"lattice_angstrom": [[11.845, -0.095, -0.004], [-0.095, 11.25, -0.109], [-0.004, -0.109, 11.315]], "sites_fractional": [["Ga", 0.1083, 0.3188, 0.0611], ["O", 0.3105, 0.3868, 0.3175], ["O", 0.2029, 0.3552, 0.9342], ["O", 0.1532, 0.1767, 0.1116], ["O", 0.1985, 0.7827, 0.3926], ["O", 0.3373, 0.983, 0.5257], ["O", 0.7981, 0.8395, 0.6151], ["Al", 0.2843, 0.7144, 0.7403], ["O", 0.4339, 0.4515, 0.897], ["O", 0.708, 0.433, 0.5744], ["O", 0.3064, 0.1196, 0.2833], ["O", 0.2836, 0.5577, 0.0374], ["O", 0.0891, 0.4546, 0.6064], ["O", 0.5592, 0.6598, 0.2537], ["Al", 0.6398, 0.1396, 0.4589], ["O", 0.6199, 0.7866, 0.8018], ["Al", 0.4662, 0.2627, 0.0876], ["Al", 0.8382, 0.067, 0.8845], ["Ga", 0.5111, 0.4884, 0.0405], ["Al", 0.9632, 0.5126, 0.5694], ["O", 0.007, 0.5565, 0.9496], ["Al", 0.8257, 0.6876, 0.2986], ["Al", 0.28, 0.2472, 0.369], ["Al", 0.4381, 0.0511, 0.9926], ["Al", 0.7621, 0.4049, 0.4288], ["Ga", 0.2759, 0.7186, 0.0363], ["Al", 0.9234, 0.6099, 0.8404], ["O", 0.9541, 0.3421, 0.0583], ["O", 0.348, 0.2329, 0.5079], ["Al", 0.649, 0.6528, 0.8741], ["Al", 0.9846, 0.4982, 0.0887], ["Al", 0.8177, 0.1198, 0.3301], ["O", 0.8102, 0.9173, 0.9359], ["O", 0.8988, 0.2338, 0.2479], ["Al", 0.3525, 0.9427, 0.6712], ["Ga", 0.9869, 0.2759, 0.3817], ["Al", 0.4409, 0.1067, 0.5411], ["O", 0.1773, 0.7547, 0.1575], ["O", 0.329, 0.2966, 0.7495], ["O", 0.7147, 0.0475, 0.7902], ["Al", 0.2293, 0.9137, 0.8944], ["O", 0.8861, 0.5885, 0.164], ["Al", 0.2004, 0.5476, 0.6216], ["O", 0.7938, 0.6492, 0.922], ["Al", 0.8752, 0.1988, 0.095], ["O", 0.7709, 0.7782, 0.1776], ["Al", 0.0905, 0.0573, 0.0242], ["O", 0.7242, 0.252, 0.392], ["O", 0.3163, 0.9694, 0.0008], ["O", 0.9741, 0.7673, 0.3043], ["Al", 0.8403, 0.7006, 0.0645], ["Al", 0.3507, 0.3525, 0.6055], ["O", 0.082, 0.9811, 0.1679], ["Al", 0.2773, 0.4811, 0.1852], ["Al", 0.0448, 0.8263, 0.17], ["O", 0.7655, 0.1794, 0.9858], ["O", 0.5827, 0.9106, 0.5733], ["O", 0.1357, 0.0109, 0.3874], ["O", 0.1244, 0.4546, 0.1592], ["Al", 0.0377, 0.0389, 0.501], ["O", 0.9602, 0.7897, 0.0437], ["O", 0.6245, 0.8585, 0.0351], ["Al", 0.7024, 0.9216, 0.1629], ["Al", 0.2565, 0.9291, 0.4108], ["O", 0.3176, 0.6008, 0.2904], ["O", 0.098, 0.1237, 0.6126], ["O", 0.884, 0.5333, 0.7048], ["O", 0.5074, 0.0997, 0.3949], ["Al", 0.38, 0.5052, 0.3951], ["Al", 0.5782, 0.1004, 0.749], ["O", 0.7866, 0.0494, 0.1914], ["O", 0.3942, 0.7591, 0.1284], ["O", 0.7349, 0.0246, 0.428], ["O", 0.0191, 0.8857, 0.5409], ["O", 0.5727, 0.6305, 0.0086], ["Al", 0.9301, 0.7921, 0.6326], ["O", 0.5771, 0.2463, 0.8225], ["O", 0.2593, 0.7611, 0.8856], ["Al", 0.6845, 0.2891, 0.9259], ["O", 0.2717, 0.5548, 0.7661], ["Al", 0.4734, 0.3461, 0.7921], ["O", 0.5934, 0.3428, 0.0424], ["O", 0.9617, 0.7536, 0.7842], ["Al", 0.6598, 0.918, 0.8908], ["O", 0.2216, 0.9378, 0.7424], ["O", 0.0927, 0.9197, 0.9426], ["O", 0.4061, 0.4012, 0.1296], ["Al", 0.9527, 0.8697, 0.8996], ["O", 0.9138, 0.4033, 0.457], ["Al", 0.753, 0.4572, 0.724], ["O", 0.5819, 0.1624, 0.5967], ["O", 0.1634, 0.1211, 0.8806], ["Al", 0.1562, 0.0964, 0.2533], ["O", 0.5233, 0.5023, 0.4338], ["O", 0.6341, 0.5474, 0.7558], ["Al", 0.457, 0.0185, 0.2667], ["O", 0.484, 0.4052, 0.651], ["O", 0.1307, 0.2382, 0.345], ["O", 0.5679, 0.9122, 0.234], ["O", 0.9537, 0.1054, 0.9989], ["O", 0.3548, 0.9005, 0.3006], ["O", 0.4066, 0.7979, 0.6968], ["O", 0.935, 0.1261, 0.4345], ["O", 0.3074, 0.4822, 0.5338], ["Al", 0.6202, 0.6381, 0.3906], ["Al", 0.0568, 0.7666, 0.4388], ["O", 0.5357, 0.0112, 0.8867], ["Al", 0.2981, 0.756, 0.2615], ["Al", 0.2692, 0.2283, 0.8747], ["O", 0.7727, 0.3778, 0.847], ["Al", 0.7138, 0.8849, 0.5009], ["O", 0.4847, 0.1136, 0.1346], ["O", 0.9518, 0.9989, 0.7912], ["O", 0.973, 0.6652, 0.5274], ["Al", 0.5573, 0.7877, 0.6573], ["O", 0.7273, 0.7627, 0.3986], ["O", 0.1947, 0.7003, 0.6208], ["Ga", 0.0925, 0.0513, 0.7482], ["Al", 0.5757, 0.513, 0.5915], ["Al", 0.2863, 0.4824, 0.9011], ["O", 0.7497, 0.5466, 0.3617], ["O", 0.5806, 0.6667, 0.559], ["Al", 0.5428, 0.764, 0.1425], ["O", 0.39, 0.2024, 0.9608], ["O", 0.4295, 0.0717, 0.7018]]}, "run_times": ["r²SCAN and HSE06 on the channel's crystal in our DFT code (8 atoms): 85 s on 16 vCPUs (Intel Xeon).", "melt and quench of the insulator on the channel with PET-MAD, 10 runs (255 atoms): 590 to 1,757 s each on 16 vCPUs (AMD EPYC, Intel Xeon).", "r²SCAN relaxation of the stack in our DFT code, 10 runs (255 atoms): 200 to 694 s each on 16 vCPUs (AMD EPYC, Intel Xeon).", "melt, quench and vibrations of the glass with PET-MAD, on its energy's gradient, 6 runs (125 atoms): 6,760 to 6,919 s each on 4 vCPUs (AMD EPYC).", "r²SCAN relaxation of the glass in our DFT code, 6 runs (125 atoms): 109 to 301 s each on 16 vCPUs (AMD EPYC).", "levels of the glass in our DFT code, once with HSE06 and twice with dielectric-dependent PBE0, 6 runs (125 atoms): 171 to 451 s each on 16 vCPUs (AMD EPYC, Intel Xeon)."]}